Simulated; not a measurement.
{"film": "amorphous In–Zn oxide (In:Zn = 5:1)", "defect": "an oxygen vacancy", "series": "Oxygen vacancies in amorphous In–Zn oxide (In:Zn = 5:1), from site to site", "method": "Plane-wave PAW DFT in our DFT code, at the one k-point (¼, ¼, ¼) and at the film's own fixed lattice. r²SCAN found the structures, with the middle of a smooth cutoff at 330 eV in the searches and then at 540 eV. HSE06, DD-PBE0 and HISS are single points at those structures, at 510 eV. DD-PBE0 has 1/ε∞ = 0.244 of exact exchange, by the film's calculated ε∞, and HISS is a double range-separated hybrid. An even number of electrons was relaxed without spin, and then tested for a lower magnetic state in r²SCAN, but in the hybrids only at saddles with a narrow gap. \"HSE06, relaxed\" is no single point, but has each structure converged again in HSE06. At each charge DFT relaxed starting structures about the site, and for a full shell that stayed there a learned potential proposed more. The lowest form at the site was taken, which needn't be the lowest in the cell. Where hops were searched, it then settled, step by step, into any lower minimum that it reaches with its electrons kept, either over less than 0.2 eV or, if that minimum is no hop away, by a way no higher than its lowest hop. Values are for the settled form unless they say otherwise. A vacancy lies at that O site of the perfect film which is left over when all O are matched to those by the least movement, so it can move while trapped electrons stay on some of the same metals. An ionised one often settles at another site, and its main level then includes that move. Annealing, which wasn't done, would let an ionised one find lower sites and the glass close up further about it, and so raise its levels. A formation energy has the Fermi level at the conduction edge, counts O from ½O₂ and H from ½H₂ at rest, and has Kumagai and Oba's correction for a charge's images. A level (q/q′) is the Fermi level at which those charges tie. Levels are counted from the same method's conduction edge in the perfect cell, with its atoms at rest, so a negative one is in the gap and a positive one in the band. That edge is at Γ, from a 2×2×2 mesh. Electrons that spread over more than a quarter of the atoms are the band's, and give no value. Atoms' shares and charges, lengths and harmonic wavenumbers are r²SCAN's. A free energy adds the ideal gas and three modes for each atom that comes or goes, and no other change in the film's vibrations or edges. To see whether the glass itself had relaxed, each full shell's form was undone, with any missing O put back in the best of up to 25 holes. A form one hop away wasn't, and may include such a gain. It's the end of one of the lowest few hops, and others may end lower. In, Ga and Zn count as bonded to O within 2.65, 2.35 and 2.5 Å, and to H within 2.45, 2.2 and 2.25. A bond to O is broken or made if it passes that by 0.15 Å on both sides. Coordinates are in Å from the O, the vacant site, the H or the middle of two H.", "film's_making": "The film is modelled by 7 cubic, periodic and stoichiometric cells of 174 atoms, with no surface and no hydrogen of their own. A learned potential cooled each from a melt, at 30 K/ps from 1,900 to 700 K, at no pressure. Most compositions were cooled more slowly, but those like this one then tend to crystallise. 1 more of this film's cells was dropped for beginning to crystallise. r²SCAN relaxed the cells to zero pressure, though a cube keeps a shear stress of about 1 GPa, and aged them: it put a vacancy (neutral, and +2) or a proton at each O, or a hydride beside each metal atom, relaxed, undid that and relaxed again, and kept any form that was over 0.04 eV lower with no O–O or metal–metal bond. A wider search can still find lower ones. A sputtered or ALD film isn't made so, and its structure may differ.", "known_errors": "At 34 sites r²SCAN's search was repeated with twice the effort and another seed. Of their 60 forms, 49 kept their energy within 0.05 eV. Seven came out lower, by up to 0.4 eV (about 30% of r²SCAN's gap), and four higher, by up to 0.75. Forms in five compositions were relaxed again in cells eight times as large, in r²SCAN at the lower cutoff and with no new search. Some bare vacancies then gave their electrons to the band, and fell by 0.4 to 1.5 eV (30% of r²SCAN's gap or more), so the small cell can hold forms that a film wouldn't. They were all three neutral ones whose filled level lay within 0.3 eV of the conduction edge, three of 13 from there to 0.7, and seven of nine at +1 within 0.6, but none of 13 deeper forms. With electrons kept at the defect, 39 levels moved by 0.05 eV (root mean square; 4% of that gap), and 81 formation energies by 0.06, but 20 others, in which more than five atoms move over 0.5 Å, by 0.18 (15%). At the same structures, 16 r²SCAN levels differed in VASP by 0.04 eV, and 40 formation energies by 0.07 (root mean squares; 3 and 5% of the gap). From each method's conduction edge, 29 levels lay on average 0.57 eV higher in r²SCAN than in the RPA with G₀W₀'s edge, and 0.40 higher in HSE06 (19 and 14% of G₀W₀'s gap). DD-PBE0's and HISS's differed from the RPA's by 2 and 5% of it (root mean squares), though their gaps are 17% wider. Where the ionised vacancy barely stays at its site, how far it settles depends on the search. ", "lab_check": "We found no measured thermodynamic level or formation energy of this defect in an amorphous film, so those and their trends with composition are unchecked. In crystalline ZnO, each method makes the vacancy deep, with no stable +1 charge, as is observed. Its filled level's depth there was 32% (1.0 eV) less than its absorption peak's energy in HSE06, which misses our bar of 0.8 eV, and 9 to 11% less in DD-PBE0 and HISS. With no bar set, 53 neutral vacancies' filled levels in amorphous InGaZnO₄ were compared with the mean optical depths of states in two sorts of transistor, which were put down to vacancies only by comparison with DFT. On average HSE06's were 17 and 31% too shallow, DD-PBE0's 36 and 13% too deep, and HISS's within 15%. HSE06's gap of amorphous InGaZnO₄ is 21% under measured ones, and DD-PBE0's and HISS's are 8 to 9% over.", "cell": {"atoms": "In60 Zn12 O102", "side_Å": 13.24, "film's_density_g/cm³": 6.63}, "site": "cell 5, site 156 (In3), an O that was chosen at random, apart from its cell's others", "that_O_in_the_perfect_film": {"its_metals_(and_how_many_O_each_has)": "In at 2.03 Å (5 O), In at 2.11 Å (5 O), In at 2.17 Å (6 O)", "Bader_charge_e": -1.26, "electron's_potential_energy_over_the_mean_at_O_eV": 0.19, "atoms_within_3.5_Å_xyz": "O 0.00 0.00 0.00; In -0.17 1.08 -1.71; In -0.17 0.94 1.88; In -0.51 -2.05 0.52; O 0.23 -1.21 2.33; O -2.36 0.37 -1.77; Zn 2.08 -1.12 1.98; O -0.79 -2.55 -1.55; O 2.08 1.88 -1.47; O 3.00 0.42 1.11; O 0.71 2.89 1.30; O -2.14 0.75 2.37; O -2.68 -2.21 0.33"}, "cell's_gap_eV": {"r²SCAN": 0.74, "HSE06": 1.79, "DD-PBE0": 2.41, "HISS": 2.68, "HSE06, relaxed": 1.85}, "calculated_static_permittivity_in_the_correction": 15.4, "charges": [{"charge": "+2", "starting_structures": "26, of which 5 went to another place or bonding", "has_settled_at_another_O_site": {"its_metals_(and_how_many_O_each_has)": "In at 2.13 Å (5 O), Zn at 2.15 Å (4 O), In at 2.17 Å (5 O), In at 2.27 Å (6 O)", "Bader_charge_e": -1.28, "electron's_potential_energy_over_the_mean_at_O_eV": -0.07}, "from_the_chosen_site_Å": 6.62, "film's_change": {"furthest_move": "O by 3.91 Å", "move_over_0.5_Å": "6 O, 2 In and 1 Zn", "bonds_broken": "6 In–O and 1 Zn–O", "bonds_made": "7 In–O"}, "atoms_within_3.5_Å_xyz": "O -1.32 0.99 -0.33; In 0.17 1.27 -1.79; In -1.07 1.00 1.79; O 0.39 -0.75 -2.30; O -0.65 -2.37 0.94; O 2.15 1.27 -0.89; Zn 2.63 -0.46 -0.16; In -0.86 -2.17 -1.43; O 0.90 1.82 1.87; O -2.78 -1.59 -0.67; O -0.50 -0.42 3.22; In -3.34 0.44 -0.55", "formation_energy_eV": {"r²SCAN": 1.16, "HSE06": 1.16, "DD-PBE0": 1.73, "HISS": 2.17, "HSE06, relaxed": 1.23}, "of_which_the_images'_correction_in_r²SCAN_eV": 0.25, "formation_energy_at_the_chosen_site,_before_it_settles_eV": {"r²SCAN": 2.26, "HSE06": 2.27, "DD-PBE0": 2.85, "HISS": 3.29, "HSE06, relaxed": 2.34}}, {"charge": "+1", "starting_structures": "5, of which 5 gave electrons to the conduction band", "no_form": "r²SCAN found none here, and the hybrids weren't tried."}, {"charge": "0", "starting_structures": "34, of which 8 gave electrons to the conduction band", "trapped_electrons": {"of_the_highest_filled_level": "In with 4 O has 24% (and gains 0.67 e), In with 4 O has 13% (and gains 0.37 e)", "closest_of_those_metals": "In–In at 3.01 Å, against 3.59 in the perfect film"}, "film's_change": {"furthest_move": "In by 0.35 Å"}, "atoms_within_3.5_Å_xyz": "In -0.23 1.08 -1.37; In -0.21 1.00 1.64; O 0.16 -1.13 2.07; In -0.56 -2.31 0.56; O -2.43 0.36 -1.69; O -0.76 -2.53 -1.51; Zn 2.06 -1.08 1.97; O 2.98 0.43 1.07; O 2.16 1.91 -1.45; O -2.14 0.76 2.33; O -0.20 0.18 -3.33; O 0.75 3.00 1.28", "trapped_electrons'_Kohn–Sham_level_eV": {"r²SCAN": -0.39, "HSE06": -0.87, "DD-PBE0": -1.47, "HISS": -1.33, "HSE06, relaxed": -0.98}, "formation_energy_eV": {"r²SCAN": 3.16, "HSE06": 2.87, "DD-PBE0": 2.88, "HISS": 3.23, "HSE06, relaxed": 2.85}}], "level_(+2/0)_from_the_conduction_edge_eV": {"r²SCAN": 1.0, "HSE06": 0.85, "DD-PBE0": 0.57, "HISS": 0.53, "HSE06, relaxed": 0.81}, "stable_charge_at_the_conduction_edge,_before_any_hop": {"r²SCAN": "+2", "HSE06": "+2", "DD-PBE0": "+2", "HISS": "+2", "HSE06, relaxed": "+2"}, "those_methods_agree_on_it": true, "levels_with_every_charge_at_the_chosen_site_eV": {"(+2/0)": {"r²SCAN": 0.45, "HSE06": 0.3, "DD-PBE0": 0.02, "HISS": -0.03, "HSE06, relaxed": 0.26}}, "notes": ["At charge 0, r²SCAN's search found a way under 0.2 eV high on which it gives electrons to the conduction band."], "note_on_the_runs": "A run of rough relaxations has up to four, with the time of all and the steps of the longest.", "run_times": ["rough r²SCAN relaxations of a search, in our DFT code, 34 runs (173 to 174 atoms): 63 to 882 s each on 8 vCPUs (AMD EPYC).", "relaxations with a learned potential, and not DFT, 2 runs (173 atoms): 8 s each on one shared H100.", "r²SCAN relaxation and single point, in our DFT code, 5 runs (173 to 174 atoms): 171 to 261 s each on 8 vCPUs (AMD EPYC).", "single points in HSE06, DD-PBE0, HISS, with the search for lower states, in our DFT code (173 atoms): 50 s on one H100.", "HSE06 relaxation and single point, in our DFT code (173 atoms): 25 s on one H100.", "rough r²SCAN relaxations of a search, in our DFT code, 10 runs (173 to 174 atoms): 219 to 2,124 s each on 4 vCPUs (AMD EPYC, Intel Xeon).", "single points in HSE06, DD-PBE0, HISS, with the search for lower states, in our DFT code, 3 runs (173 to 174 atoms): 38 to 54 s each on one H200.", "HSE06 relaxation and single point, in our DFT code, 3 runs (173 to 174 atoms): 20 to 24 s each on one H200.", "the molecule O₂ in each method, in our DFT code (2 atoms): 76 s on one H200.", "r²SCAN force constants by finite differences, in our DFT code (174 atoms): 284 s on 8 vCPUs (AMD EPYC).", "single points in r²SCAN, HSE06, DD-PBE0, HISS, with the search for lower states, in our DFT code (174 atoms): 153 s on one H200.", "single points in HSE06, with the search for lower states, in our DFT code (174 atoms): 43 s on one H200."]}